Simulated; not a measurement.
{"molecule": "InMe3(PH3)", "what": "The cross section and rate for the ionisation of trimethyl(phosphine)indium by electrons, with its polarisability, in the gas", "formula": "C3H12InP", "ligands": {"Me": "methyl", "PH3": "phosphine"}, "about": "Each species is calculated as one molecule in vacuum, in its lowest form found. Molecules are chosen to fill series, and some have never been made.", "series": ["The ions of MMe3(PH3), in the gas", "The ions of In(PH3)X3, in the gas", "The ions of InMe3L (L neutral), in the gas", "The ions of InMeₙ(PH3), in the gas"], "method": {"structure": "The lowest form found of the neutral, a singlet, from starts that the learned potential OrbMol-v2 proposed. It was relaxed in ωB97X-D3(BJ), in PySCF.", "cross_section": "The binary-encounter-Bethe (BEB) model of Kim and Rudd (Phys. Rev. A 50, 3954), a formula with no fitted constant, on the binding and kinetic energies of Hartree–Fock orbitals from PySCF 2.15.1. Those are in def2-TZVP. The level with the largest share (100%) of the orbital that ωB97X-D3(BJ)'s ion lacks is moved to ωB97M-V's vertical ionisation energy, as is any that lies above that, and the others keep Hartree–Fock's energies, which are often too deep. The rates depend strongly on those levels, so they're rougher than the peak. It's the total over all the ions that a collision gives, but leaves out excitation followed by autoionisation. Orbitals of like energies are listed together. Atoms beyond Ne have that basis uncontracted, and SBKJC core potentials, after Huo and Kim (Chem. Phys. Lett. 319, 576). Ionisation from those cores is left out.", "on_G₀W₀'s_levels": "The same sum, on ωB97X-D3(BJ)'s orbitals in that basis, with their binding energies from PySCF's G₀W₀ (density-fitted, by analytic continuation), and with no level moved. Each estimates a band of the photoelectron spectrum, without spin–orbit coupling, though beyond about 20 eV a real band often breaks up into satellites. Levels that DFT puts deeper than 40 eV only keep DFT's energies, and are marked so. A level's make-up is Löwdin's, in the free atoms' orbitals.", "dipole_and_polarisability": "ωB97M-V without its VV10 term, in PySCF, with all electrons in x2c-TZVPPall and diffuse functions. The polarisability is the electronic part alone, from the dipole in small static fields."}, "checks_against_measurements": ["On 13 measured peak cross sections of main-group molecules (etchants, CO2 and halides of Si, Ga, Ge and Sn), BEB on Hartree–Fock's levels is off by a mean of 1.54 Å² (20.6%), and it misses the limits that were set beforehand (20% in values, 50% in their differences, and 85% of those with the right sign). Its mean signed error is -9.8%, and its largest is 3.71 Å². Its differences between related molecules are 38% off, and 10 of the 11 that are clearly not zero have the right sign. On those 13, BEB on G₀W₀'s levels is off by 22.7%, and misses the limits too. On 7 more (alcohols, oxides of nitrogen and C2H2), which are too few to judge, the two are off by 12.5% and 20.6%, or 16.1% and 19.5% with a rough value for SiMe4.", "The rates, and the cross sections away from the peak, aren't checked.", "On 240 measured photoelectron bands up to 20 eV, of 50 small closed-shell molecules with no metal (matched in order), G₀W₀ is off by a mean of 0.24 eV (1.6%) and at most 1.0 eV, which passes the limit of 3% that was set beforehand. On 58 measured first bands of closed shells, many with heavy atoms, G₀W₀ is off by a mean of 0.15 eV (1.3%) and at most 0.5 eV, which passes the limit of 3% that was set beforehand. Radicals' aren't checked.", "On 16 measured polarisabilities (of hydrides, halides, three metallocenes and OsO4), ωB97M-V is off by a mean of 0.31 Å³ (3.6%), which passes the limit of 6% that was set beforehand, as do its trends. It had no case like this one, so this counts as unchecked."], "vertical_ionisation_energy_eV": {"ωB97M-V": 8.61, "PBE0-D3(BJ)": 8.33, "r²SCAN-D4": 8.16, "B2GP-PLYP-D3(BJ)": 8.47, "CCSD(T)": 8.61}, "Hartree–Fock_orbitals_[binding_eV,kinetic_eV,electrons]": [[9.3, 31.4, 4, "moved to the ionisation energy"], [10.9, 22.9, 2], [13.9, 21.6, 2], [14.0, 25.5, 10], [14.3, 21.4, 2], [15.5, 16.7, 4], [23.8, 42.8, 4], [24.0, 33.4, 2], [24.6, 15.9, 2], [26.6, 115.5, 10], [95.9, 89.6, 6], [143.1, 59.7, 2], [304.2, 436.0, 6]], "BEB_cross_section_Å²": {"10 eV": 0.539, "12 eV": 1.45, "15 eV": 3.22, "20 eV": 7.57, "30 eV": 13.2, "50 eV": 17.8, "70 eV": 18.5, "100 eV": 17.8, "200 eV": 13.9, "500 eV": 8.17, "1000 eV": 4.97}, "its_peak": {"eV": 70, "Å²": 18.5}, "BEB_rate_coefficient_for_Maxwellian_electrons_m³_per_s": {"kT = 2 eV": {"value": 7.4e-16, "with_the_methods'_highest_and_lowest_ionisation_energies": [7.4e-16, 9.6e-16]}, "kT = 3 eV": {"value": 5e-15, "with_the_methods'_highest_and_lowest_ionisation_energies": [5e-15, 5.8e-15]}, "kT = 5 eV": {"value": 2.9e-14, "with_the_methods'_highest_and_lowest_ionisation_energies": [2.9e-14, 3.1e-14]}, "kT = 10 eV": {"value": 1.4e-13, "with_the_methods'_highest_and_lowest_ionisation_energies": [1.4e-13, 1.4e-13]}}, "on_G₀W₀'s_levels": {"G₀W₀_levels_[binding_eV,kinetic_eV,electrons,make-up]": [[8.8, 32.6, 4, "76% C 2p"], [10.5, 23.5, 2, "44% P 3p, 24% C 2p"], [13.2, 25.9, 12, "58% C 2p, 37% H 1s"], [13.4, 19.4, 2, "36% C 2p, 26% P 3p"], [14.8, 16.8, 4, "50% H 1s, 46% P 3p"], [20.8, 48.6, 4, "41% C 2s, 35% H 1s"], [21.1, 43.4, 2, "41% C 2s, 35% H 1s"], [21.9, 14.4, 2, "50% P 3s, 36% H 1s"], [22.9, 119.8, 4, "99% In 4d"], [23.1, 103.9, 6, "83% In 4d"], [83.8, 89.9, 6, "100% In 4p", "DFT's"], [126.9, 60.5, 2, "98% In 4s", "DFT's"], [278.4, 435.6, 6, "99% C 1s", "DFT's"]], "BEB_cross_section_Å²": {"10 eV": 0.445, "12 eV": 1.38, "15 eV": 3.69, "20 eV": 8.39, "30 eV": 14.8, "50 eV": 19.5, "70 eV": 20.2, "100 eV": 19.3, "200 eV": 15.1, "500 eV": 8.83, "1000 eV": 5.36}, "its_peak": {"eV": 68, "Å²": 20.2}, "BEB_rate_coefficient_for_Maxwellian_electrons_m³_per_s": {"kT = 2 eV": 7.4e-16, "kT = 3 eV": 5.3e-15, "kT = 5 eV": 3.1e-14, "kT = 10 eV": 1.5e-13}, "agreement": "Its first level, at 8.77 eV, is 1% above ωB97M-V's vertical ionisation energy without its spin–orbit shift. Its peak is 9% above that on Hartree–Fock's levels, and its rate at kT = 3 eV is 6% above theirs."}, "in_ωB97M-V": {"dipole_moment_D": 3.07, "mean_polarisability_Å³": 16.3}, "atoms_in_ωB97X-D3(BJ)_Å": "In 0.000 0.000 0.000; C 1.405 -1.195 -1.135; H 1.554 -2.172 -0.646; H 1.040 -1.391 -2.156; H 2.390 -0.708 -1.205; C -2.121 -0.369 -0.227; H -2.722 0.490 0.111; H -2.422 -1.240 0.379; H -2.387 -0.589 -1.273; C 0.700 1.073 1.746; H 1.705 1.496 1.588; H 0.017 1.893 2.021; H 0.762 0.392 2.611; P 0.086 2.214 -1.701; H -0.287 2.088 -3.057; H -0.694 3.352 -1.400; H 1.313 2.880 -1.908", "run_times": ["ωB97X-D3(BJ) relaxations of a neutral species, with its vibrations, and its single points in four functionals and with spin–orbit coupling, and its ions at that structure, its Hartree–Fock orbitals and its dipole in small fields, in PySCF (17 atoms): 499 s on 8 vCPUs (Intel Xeon).", "ωB97X-D3(BJ) single points of a neutral and its cation, with the neutral's Hartree–Fock orbitals and G0W0 levels, in PySCF (17 atoms): 143 s on 4 vCPUs (Intel Xeon)."]}